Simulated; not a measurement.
{"formula": "SrTe3O8", "space_group": "P4_2/m", "property": "point defect", "of": {"defect": "N on O's site", "site": ["O", "4j", 0.3231, 0.9541, 0]}, "method": {"name": "r²SCAN supercell at one k-point, searched from several starting structures in PBEsol, corrected for its size, and set against HSE06's band edges", "program": "VASP 6.6.1, with our DFT code for the band edges and the permittivity, and pydefect 0.10.1 for the correction", "known_error": "Twenty-four acceptors' levels were 0.26 eV from measured ones on average, and mostly too deep; formation energies were 0.5 eV off for Schottky and Frenkel pairs, nearly all in halides, and a like calculation of neutral oxygen vacancies was 0.8 eV off."}, "notes": ["N₂ and O₂ are taken as no richer than at 1000 K and 1 bar, and all else is at 0 K.", "The remaining notes are on the crystal's structure and ground state.", "The gap in r²SCAN is typically 20 to 30% too narrow, by our tests."], "caution": "Some of these results are doubtful; see the notes after them.", "values": {"host_band_gap_eV": 3.72, "stable_charges": [3, 0, -1], "further_charges_may_be_stable": true, "transition_levels": [{"charges": "+3/0", "above_valence_band_eV": 1.11, "below_conduction_band_eV": 2.62}, {"charges": "0/-1", "above_valence_band_eV": 1.38, "below_conduction_band_eV": 2.34}], "formation_energy_with_fermi_level_at_valence_band_top_eV": {"+3": 0.87, "+2": 2.35, "+1": 3.14, "0": 4.19, "-1": 5.57}, "formation_energy_with_fermi_level_in_mid_gap_eV": 3.71, "growth_for_these_energies": {"favours_the_defect": "most", "chemical_potentials_from_elements_at_0_K_eV": {"N": -1.03, "O": -1.27}, "in_equilibrium_with": ["N₂ gas at 1000 K and 1 bar", "solid TeO₂ from the Materials Project", "solid SrTe₂O₅ (structure by analogy)"]}, "unpaired_electrons": {"+3": 0, "0": 1, "-1": 0}, "capture_of_a_carrier": {"charge_before": 0, "captures": "electron", "zero_phonon_line_eV": 2.34, "relaxation_energy_eV": 1.2, "mean_phonon_energy_meV": 47, "huang_rhys_factor": 25.5, "classical_barrier_to_nonradiative_capture_eV": 0.27, "emission_peak_if_radiative_eV": 1.14, "emission_width_at_300_K_eV": 0.66}}, "structure": {"cell": {"a": 6.87, "c": 6.776}, "sites": [["Sr", "2e", 0, 0, 0.25], ["Te", "2c", 0, 0.5, 0], ["Te", "4j", 0.436, 0.2169, 0], ["O", "4j", 0.119, 0.2453, 0], ["O", "4j", 0.3231, 0.9541, 0], ["O", "8k", 0.1852, 0.5901, 0.1947]], "relaxed_in": "r²SCAN", "starting_structure": "a measured one from the Crystallography Open Database"}, "ground_state": {"method": "r²SCAN", "program": "our DFT code", "energy_above_hull_meV_per_atom": 0, "magnetic_order": "none"}, "notes_on_the_results": {"notes": ["Charges from +3 to −1 were calculated, in a supercell of 48 atoms whose images lie 9.6 Å apart. There, at one mean-value k-point, away from Γ, VASP relaxed 17 defect structures with PBEsol, and then, with r²SCAN, the best at each charge that the defect held. A relaxation stops, often at its first step in the second functional, once it is predicted to gain under 4 meV more in the first or 8 meV in the second, and that gain is counted. One that runs out of steps may have up to 50 meV left. The size correction (after Kumagai and Oba) uses a static permittivity of 19 to 30 by axis. Of three sites it is on the one that is lowest at a charge of −1, by 0.03 and 0.05 eV in PBEsol. Its other charges were started only there, and on another site its levels may differ.", "Aligned by the mean electrostatic potential, HSE06's valence-band top lies 0.51 eV below r²SCAN's, and its conduction-band bottom 0.28 eV above r²SCAN's, whose gap is 2.93 eV with the supercell's settings. These values leave out spin–orbit coupling, which narrows the ground state's gap by 0.03 eV. Unless it is said below, a deep level stays put while those edges move, so its depth changes by that edge's shift.", "The level (+3/0) takes more than one electron at once (negative U), and there the charge +2 lies 0.37 eV higher and +1 lies 0.05 eV higher.", "At a charge of −1, it has 2 Te at 1.96 Å, where O had 2 Te at 1.96 to 2.03 Å. At a charge of 0, with one unpaired electron and 70% of the atoms' spin on one N, it has 2 Te at 2.01 to 2.07 Å, where O had 2 Te at 1.96 to 2.03 Å. At a charge of +3, it has 2 O at 1.40 Å and 1 Te at 2.15 Å, where O had 2 Te at 1.96 to 2.03 Å (of which 1 Te is now 3.02 Å away), and lies 1.4 Å off the site, and one Te atom has moved 1.0 Å away from the defect's site.", "At a charge of +1 it or the atoms near it can rearrange, but the best such structure that was found misses being stable by 0.05 eV where it comes nearest: it has 1 O at 1.49 Å and 2 Te at 2.04 to 2.17 Å, where O had 2 Te at 1.96 to 2.03 Å, and lies 0.7 Å off the site.", "At a charge of 0 the defect can capture an electron from the conduction-band bottom, which frees 2.34 eV. The atoms then move, by 3.2 amu^½ Å in mass-weighted distance, and give 1.20 eV to phonons, so the emission peaks at 1.14 eV. Of that relaxation, 0.39 eV is the correction for the cell's size, mostly for the ions' polarisation beyond it. The motion and its forces are only those within the cell. By the forces that set off that motion, the phonons' mean energy is 47 meV, and so the Huang–Rhys factor is 26. That makes the band 0.56 eV wide at half its height in the cold, and 0.66 eV at 300 K. The two states' parabolas cross 0.27 eV up, which is the classical barrier to capture without light. Any error in HSE06's gap passes into these energies. Stiff modes rule the phonons' mean energy, so the Huang–Rhys factor is a lower bound. The electron is taken from its band's edge, though by this method it first traps itself in this crystal, by 0.70 eV, which would lower the zero-phonon line by as much. In our tests in GaN, this method's emission peaks were 0.15 to 0.9 eV too low.", "Only the nearest neighbours are listed, so longer bonds may be left out. HSE06 often makes so wide a gap too narrow, by a few tenths of an eV or, in the widest, by over 2 eV, so levels may lie further from one edge or both than is given, and one just inside the true gap may be missed. The edges' error also passes into the formation energies of charged states, and of those with a shallow or localised carrier."]}, "run_times": {"this_property": ["Our DFT code, r²SCAN single point (24 atoms, 36 k-points): 11 s on 4 vCPUs (Intel Xeon).", "Our DFT code, HSE06 single point with band energies (24 atoms, 36 k-points, bands at 1 k-point): 76 s on 16 vCPUs (AMD EPYC).", "Our DFT code, r²SCAN single point with band energies (24 atoms, 54 k-points, bands at 4 k-points): 13 s on 4 vCPUs (AMD EPYC).", "Our DFT code, r²SCAN DFPT Γ-point phonons, permittivity and Born charges with their ground state (24 atoms, 36 k-points, further k-points of its own for the field's response): 92 s on 16 vCPUs (AMD EPYC).", "pydefect, finite-size charge corrections, 20 runs: 2 to 3 s each on 4 vCPUs (AMD EPYC), summing to 52 s.", "Its runs, timed or not, include those on the perfect crystal, and any on an element, but not those behind its hull of competing phases."]}}